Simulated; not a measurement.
{"material": "amorphous Zr₅₉Ta₄₁ oxide", "family": "amorphous high-κ oxides", "design": {"base": "Ta", "second": "Zr", "second_percent": 59, "third": null, "third_percent": 0, "fourth": null, "fourth_percent": 0, "nitrogen": 0}, "nominal_atomic_percent": {"O": 68.8, "Ta": 12.79, "Zr": 18.41}, "method": "One cell of this glass, which learned potentials quenched from the melt and DFT then relaxed. One cell's values scatter about the glass's. Springs kept the hot anions from pairing. So fast a quench leaves more disorder than a real glass has, and the composition may really crystallise or unmix. VASP then calculated the cells in r²SCAN+rVV10 at one k-point, without spin. A cell counts as relaxed if no force is over 0.15 eV/Å. A learned potential proposes how the ions follow a strain or a field, and directions in which it slides are pinned. That can leave one cell's modulus a fifth too high. The moduli are Voigt's averages, an upper bound. Neighbours are counted within 1.32 times the cation's usual distance to its three nearest anions, and their means are over the cations. The mean bond length averages each kind of bond's median. The formation energy is from the elements' crystals and molecules, whose runs had their own cutoff and k-meshes, with no correction. The electrons' responses are plain r²SCAN's. The spectrum is of independent electrons on a finer mesh, with the empty bands raised by HSE06's shift. Tauc's line is fitted where α is 30,000 to 200,000 per cm, and no gap is given where it ends well below the cells' lowest transitions. The index is at 633 nm, from ε∞ in a finite field, with that spectrum's dispersion.", "check_against_measurements": {"summary": "Against measurements on dense films and bulk glasses of oxides and oxynitrides, this method's mean error, and its root-mean-square error in a change, were: density 1% low and 5% (45 cases); Young's modulus 18% low and 21% (29 cases); index 1% high and 3% (34 cases); dielectric constant κ 3% low and 37% (76 cases); Tauc gap 13% low and 23% (31 cases, and 1 with no value). Over amorphous materials of all sorts, they were 1% high and 2% for 50 bond lengths, and 1% high and 13% for 53 coordination numbers. No formation energy or thermal conductivity was compared.", "properties": {"density": {"bar": "met", "least_change_taken_as_resolved": "12%"}, "Young's modulus": {"bar": "missed, with an error in a change of 21% (23% among films), against a bar of 11% and 64% for predicting no change", "least_change_taken_as_resolved": "26%"}, "refractive index": {"bar": "missed, with an error in a change of 4.1% among films, against a bar of 3.5% and 19% for predicting no change", "least_change_taken_as_resolved": "7%"}, "dielectric constant κ": {"bar": "missed, with an error in a change of 37% (45% among films), against a bar of 15% and 90% for predicting no change", "least_change_taken_as_resolved": "57%"}, "Tauc gap": {"bar": "missed, with an error in a change of 23%, against a bar of 9% and 39% for predicting no change", "least_change_taken_as_resolved": "26%"}, "mean bond length": {"bar": "missed, with an error in a change of 2.7% among films, against a bar of 2% and 22% for predicting no change", "least_change_taken_as_resolved": "4%"}, "mean coordination number": {"bar": "missed, with an error in a change of 13% (15% among films), against a bar of 10% and 69% for predicting no change", "least_change_taken_as_resolved": "17%"}}}, "known_limit": "In the comparison with measurements, five of nine films with much La or Zr had a calculated κ of 1.6 to 1.8 times the measured one, though two of LaLuO₃ had a third too little. So a rise in κ that comes from adding either may not be real.", "atoms_in_the_cell": {"O": 66, "Ta": 12, "Zr": 18}, "density_g_per_cm3": 6.644, "youngs_modulus_gpa": 106.118, "mean_coordination": 6.267, "mean_bond_length_angstrom": 2.087, "formation_energy_ev_per_atom": -3.393, "static_dielectric_constant": 21.774, "refractive_index": 2.174, "tauc_gap_ev": 4.905, "bulk_modulus_gpa": 84.863, "shear_modulus_gpa": 41.08, "electronic_dielectric_constant": 4.55, "hse06_gap_between_levels_at_gamma_ev": 4.633, "failures": [], "structure_from_the_learned_potential": {"cubic_cell_side_angstrom": 10.751, "positions_angstrom": {"O": [[4.373, 7.876, 8.544], [8.191, 1.472, 5.413], [9.69, 4.025, 0.954], [1.281, 5.397, 6.982], [9.456, 9.529, 8.719], [0.371, 2.289, 4.13], [6.599, 6.344, 7.36], [2.311, 0.682, 8.941], [6.713, 3.75, 5.694], [3.608, 9.071, 3.961], [4.274, 2.783, 7.829], [10.463, 0.707, 9.763], [3.021, 10.74, 2.07], [2.141, 6.815, 2.548], [9.59, 8.217, 0.561], [2.4, 4.494, 3.357], [9.011, 9.892, 6.166], [1.786, 2.709, 7.012], [10.304, 7.1, 8.383], [4.924, 0.652, 9.679], [9.439, 4.528, 5.738], [8.486, 2.275, 2.719], [4.045, 4.998, 1.133], [1.413, 8.795, 8.673], [6.287, 1.404, 1.081], [8.388, 6.042, 10.278], [1.211, 3.179, 1.528], [3.51, 10.001, 6.788], [5.102, 4.362, 3.42], [8.442, 10.488, 0.935], [9.152, 10.684, 3.497], [4.242, 4.552, 5.849], [7.602, 5.473, 3.98], [9.981, 1.809, 7.086], [5.847, 1.307, 6.586], [0.789, 2.933, 9.564], [1.099, 9.018, 1.027], [7.186, 8.917, 9.781], [0.731, 5.877, 0.235], [0.836, 10.701, 6.601], [7.424, 0.705, 8.393], [6.539, 10.206, 4.524], [3.779, 2.124, 1.346], [7.083, 7.626, 4.983], [5.905, 2.01, 3.455], [0.298, 0.897, 1.558], [9.632, 7.148, 5.919], [7.186, 3.344, 8.28], [4.63, 7.376, 2.003], [7.108, 4.465, 1.325], [5.809, 3.312, 10.198], [10.033, 8.277, 3.397], [3.539, 5.205, 9.016], [5.92, 6.712, 10.223], [8.685, 2.168, 10.386], [3.881, 9.521, 0.069], [4.664, 6.755, 4.478], [5.678, 9.964, 2.101], [7.509, 7.778, 2.533], [9.413, 4.401, 8.326], [9.949, 5.669, 3.144], [3.285, 1.734, 4.486], [1.158, 10.573, 3.972], [6.396, 9.214, 7.18], [2.713, 7.399, 10.683], [1.414, 8.285, 5.809]], "Ta": [[8.615, 0.058, 9.753], [3.766, 5.746, 3.052], [5.717, 2.066, 8.677], [8.812, 7.1, 4.113], [6.2, 7.836, 8.424], [2.387, 9.731, 5.301], [10.59, 2.332, 0.348], [7.23, 10.675, 6.223], [0.877, 1.586, 8.157], [10.226, 5.605, 7.136], [4.093, 6.221, 10.414], [4.595, 0.379, 0.922]], "Zr": [[10.165, 9.762, 1.972], [0.509, 7.652, 10.237], [3.18, 9.675, 8.786], [2.959, 4.286, 7.308], [7.691, 7.56, 0.496], [7.327, 0.645, 2.785], [8.43, 3.122, 6.714], [2.919, 8.689, 1.787], [1.937, 1.709, 2.95], [6.142, 5.656, 5.454], [0.849, 5.15, 2.038], [5.421, 3.245, 1.645], [5.703, 8.43, 3.594], [7.927, 4.107, 10.11], [8.527, 4.16, 2.7], [10.256, 0.819, 5.071], [4.962, 2.599, 5.126], [10.545, 8.821, 7.125]]}}, "structure_relaxed_by_dft": {"cubic_cell_side_angstrom": 10.677, "positions_angstrom": {"O": [[4.38, 8.034, 8.081], [8.267, 1.621, 5.023], [9.911, 3.876, 1.658], [1.34, 5.257, 6.548], [9.433, 9.288, 8.559], [0.198, 2.522, 3.881], [6.541, 6.242, 7.173], [1.893, 0.527, 9.071], [6.628, 3.639, 5.623], [3.858, 9.269, 4.17], [4.242, 2.418, 7.561], [9.968, 0.789, 9.824], [2.914, 10.547, 2.002], [2.22, 6.754, 2.525], [9.186, 8.565, 0.427], [2.446, 4.346, 3.382], [9.236, 9.736, 5.797], [1.266, 2.548, 6.928], [10.409, 6.852, 8.087], [4.448, 0.91, 9.796], [9.449, 4.105, 5.599], [7.668, 2.815, 2.536], [4.022, 4.852, 1.28], [1.387, 8.58, 8.635], [6.199, 1.466, 1.056], [8.675, 6.312, 10.066], [1.485, 3.189, 1.24], [3.546, 10.302, 6.901], [5.355, 4.586, 3.39], [8.373, 0.05, 1.067], [9.214, 0.198, 3.363], [4.087, 4.203, 5.678], [7.8, 5.335, 3.979], [9.364, 1.351, 7.203], [6.377, 1.337, 6.806], [0.595, 2.921, 9.397], [1.035, 8.786, 0.814], [6.937, 8.694, 9.819], [0.638, 5.979, 0.282], [0.813, 0.031, 6.623], [7.114, 0.723, 9.142], [6.691, 10.143, 4.513], [3.878, 2.138, 1.753], [7.057, 7.496, 4.887], [5.663, 1.84, 3.642], [0.419, 0.978, 1.511], [9.638, 6.987, 5.75], [6.867, 3.459, 8.254], [4.723, 7.339, 2.122], [6.965, 5.127, 1.013], [5.505, 3.499, 10.198], [10.034, 8.316, 3.258], [3.257, 4.787, 8.826], [5.86, 6.4, 9.769], [8.684, 2.93, 10.46], [3.959, 9.411, 0.013], [4.537, 6.727, 4.615], [5.71, 9.966, 2.138], [7.538, 7.748, 2.503], [9.17, 4.414, 8.062], [10.117, 5.686, 3.318], [3.119, 1.422, 4.709], [1.148, 10.669, 3.931], [6.812, 9.224, 7.178], [3.132, 7.03, 10.54], [1.602, 8.501, 5.681]], "Ta": [[8.391, 10.221, 9.869], [3.769, 5.68, 3.16], [5.621, 2.027, 8.797], [8.813, 7.067, 3.928], [6.143, 7.746, 8.214], [2.595, 10.089, 5.283], [10.494, 2.454, 0.375], [7.555, 10.565, 6.089], [0.486, 1.346, 8.2], [10.213, 5.441, 6.822], [4.162, 5.577, 10.222], [4.534, 0.427, 1.033]], "Zr": [[10.147, 9.804, 1.905], [10.664, 7.553, 10.026], [3.078, 9.609, 8.786], [2.733, 3.9, 7.112], [7.345, 7.169, 0.594], [7.269, 0.791, 2.81], [8.158, 2.978, 6.77], [2.889, 8.448, 1.499], [2.034, 1.759, 2.787], [6.145, 5.554, 5.233], [0.946, 5.072, 2.003], [5.744, 3.376, 1.733], [5.652, 8.415, 3.63], [7.742, 4.462, 9.836], [9.109, 3.756, 3.513], [10.305, 0.91, 4.992], [4.945, 2.327, 5.384], [0.03, 8.643, 6.916]]}}, "run_times": ["melt and quench on the learned potential PET-MAD-S 1.6 (with VASP's single points, to correct its pressure), 6 runs (96 to 103 atoms): 2,937 to 6,650 s each on 4 vCPUs (AMD EPYC, Intel Xeon).", "r²SCAN+rVV10 relaxation in VASP, 6 runs (96 to 103 atoms): 240 to 2,525 s each on 16 vCPUs (AMD EPYC, Intel Xeon).", "r²SCAN response to a field in VASP, 4 runs (96 to 103 atoms): 1,001 to 2,463 s each on 16 vCPUs (AMD EPYC, Intel Xeon).", "r²SCAN+rVV10 force constants in VASP, 4 runs (96 to 103 atoms): 382 to 660 s each on 16 vCPUs (AMD EPYC, Intel Xeon).", "r²SCAN+rVV10 elastic constants in VASP, 6 runs (96 to 103 atoms): 502 to 1,195 s each on 16 vCPUs (AMD EPYC, Intel Xeon).", "HSE06 levels in VASP, 4 runs (96 to 103 atoms): 176 to 323 s each on 16 vCPUs (AMD EPYC, Intel Xeon).", "r²SCAN optical spectrum in VASP, 4 runs (96 to 103 atoms): 475 to 921 s each on 16 vCPUs (AMD EPYC, Intel Xeon)."]}